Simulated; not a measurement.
{"formula": "Sc8PdZn2", "space_group": "C2/m", "property": "a calculation that gave no result", "of": {"calculation": "magnetocrystalline anisotropy", "settings": {"functional": "r2SCAN", "self-consistent": false}}, "method": {"name": "magnetocrystalline anisotropy, for the crystal as relaxed in r²SCAN", "program": "dft"}, "caution": "The crystal's structure or ground state is in some doubt; see the notes after the results.", "structure": {"cell": {"a": 16.216, "b": 4.802, "c": 6.405, "beta": 110.37}, "sites": [["Sc", "4i", 0.0922, 0, 0.4485], ["Sc", "4i", 0.1653, 0, 0.9675], ["Sc", "4i", 0.3034, 0, 0.6975], ["Sc", "4i", 0.476, 0, 0.2207], ["Pd", "2a", 0, 0, 0], ["Zn", "4i", 0.3212, 0, 0.2977]], "relaxed_in": "r²SCAN", "starting_structure": "a calculated one from the Alexandria database"}, "ground_state": {"method": "r²SCAN", "program": "dft", "energy_above_hull_meV_per_atom": 65, "magnetic_order": "ferromagnetic"}, "notes_on_the_results": {"notes": ["The anisotropy is not settled, since the spins' response to spin–orbit coupling could not be solved.", "The remaining notes are on the crystal's structure and ground state.", "DFT often gives a metal weak moments that the real one lacks, so this one's may not be real."]}, "run_times": {"this_calculation": ["r²SCAN single point with force-theorem magnetic anisotropy, stopped by an error (11 atoms, 243 k-points, spin-polarised): 42 s on 16 vCPUs (AMD EPYC)."]}}